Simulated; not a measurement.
{"material": "amorphous B₀.₆Hf₀.₄O₁.₇ on monolayer MoTe₂", "family": "amorphous insulators on monolayer channels", "design": {"channel": "MoTe2", "host": "B", "guest": "Hf", "share": 0.4, "nitrogen": 0}, "what": "one periodic stack of amorphous B₀.₆Hf₀.₄O₁.₇ and monolayer MoTe₂, with two interfaces", "formula": "Hf24Mo12B36H8O106Te24", "method": "A stack is periodic, with one perfect trigonal prismatic sheet of 12 formula units between the two faces of a film of the insulator. The film was melted and quenched alone by the learned potential PET-MAD, with every mass set to 25 u, and four hydrogens on each face, which extra anions balance (two H₂O in an oxide). Restraints kept it within 21 Å, the anions apart, and each hydrogen on an anion near its face. That potential, with D3's dispersion, laid the sheet on the film and set the stack's height. Then r²SCAN+rVV10 relaxed its atoms for up to about eight steps at Γ, and r²SCAN at one other k-point lined up the sheet and the film's middle by the potentials at their atoms. The insulator's edges are medians over 6 cells of the glass alone, which PET-MAD quenched and r²SCAN relaxed. They are from PBE0 with 1/ε∞ of exact exchange, in one snapshot of PET-MAD's zero-point and 300 K vibrations. The sheet is cut from the 2H crystal, as r²SCAN+rVV10 relaxes that. Its edges are the free sheet's in HSE06, each moved as spin–orbit coupling moves r²SCAN's. The code is our DFT code, but for the crystal, the spin–orbit shifts and the glass's ε∞, which are VASP's.", "check_against_measurements": {"summary": "This method failed its check, against 20 barriers for holes by photoemission on MoS₂ and WS₂ of one or more layers. A change of insulator was 1.31 eV off (root mean square), where 0.5 was allowed and predicting no change gives 1.28. The values were 1.0 eV off, and the worst, one each of TiO₂ and ZnO, 2.5 eV. Three changes of channel on silica were 0.95 eV off, against 0.57. Six conduction edges by internal photoemission were from 0.4 eV too low to 1.4 eV too high. These figures are from before hydrogen was tethered to the anions in the melt. The channel's gap, which the barrier for electrons subtracts, is unchecked, as are the density, the permittivity and the bonds.", "properties": {}}, "caveats": ["The barriers rest on the dipoles of the film's faces, which the potential and the assumed amount of hydrogen set, and the standard errors leave that out. The potential feels no long-range field, and nothing keeps a film unpolarised. So a stack's barriers are for the film's middle, between faces whose own can differ by 2 eV. An insulator that is grown on a sheet may meet it quite differently, and its screening of the sheet's gap isn't included.", "A stack has a gap if r²SCAN gives it over 0.3 eV at its one k-point. The others are averaged in, and the mean is unsound if they are the majority.", "By our own rule, a cell is partly crystallised if its cations' strongest Bragg peak is over half a perfect crystal's. Glassy ones have 0.15 to 0.4 of it, and some lie between.", "The hybrid's gaps of these glasses can miss those of real films by about 2 eV either way. Silica's is 9.9 eV against a measured 8.9 (Afanas'ev and Stesmans, 2000).", "The quick quench leaves defects in some films, such as molecules of water, or silicon with under four anions."], "this_stack": {"electron_barrier_ev": 2.699, "hole_barrier_ev": 3.815, "r2scan_gap_at_one_k_point_ev": 1.532}, "mean_of_all_stacks": {"electron_barrier_ev": 2.137, "hole_barrier_ev": 4.378, "percent_with_a_gap": 100.0}, "partly_crystallised": false, "strongest_bragg_peak_of_the_cations": 0.182, "closest_pair_across_without_hydrogen": {"atoms": "Te–O", "angstrom": 3.34}, "hydrogens_on_no_anion": 0, "oxygens_with_two_or_more_hydrogens": 1, "quench_ps": 15.0, "structure_from_learned_potential": {"lattice_angstrom": [[12.271, 0.0, 0.0], [-6.135, 10.627, 0.0], [0.0, 0.0, 28.279]], "sites_fractional": [["Mo", 0.1622, 0.6657, 0.0646], ["Te", 0.8298, 0.3316, 0.0027], ["Te", 0.8295, 0.3328, 0.1297], ["Mo", 0.3284, 0.9988, 0.065], ["Te", 0.9943, 0.6641, 0.0012], ["Te", 0.9965, 0.6663, 0.1283], ["Mo", 0.1625, 0.1656, 0.0648], ["Te", 0.8286, 0.8326, 0.0016], ["Te", 0.8295, 0.8326, 0.1285], ["Mo", 0.3286, 0.499, 0.065], ["Te", 0.9951, 0.166, 0.0017], ["Te", 0.9963, 0.1655, 0.1288], ["Mo", 0.4945, 0.8323, 0.0655], ["Te", 0.1615, 0.4979, 0.0013], ["Te", 0.1634, 0.5007, 0.1286], ["Mo", 0.4957, 0.3331, 0.0658], ["Te", 0.1621, 0.9984, 0.0008], ["Te", 0.162, 0.9987, 0.1282], ["Mo", 0.6627, 0.666, 0.0652], ["Te", 0.3295, 0.3326, 0.0015], ["Te", 0.3281, 0.3324, 0.1285], ["Mo", 0.829, 0.9994, 0.0655], ["Te", 0.4957, 0.6659, 0.0018], ["Te", 0.4953, 0.6654, 0.1284], ["Mo", 0.6625, 0.1663, 0.0664], ["Te", 0.329, 0.8325, 0.0012], ["Te", 0.3274, 0.8323, 0.1283], ["Mo", 0.829, 0.4986, 0.0655], ["Te", 0.4964, 0.167, 0.0028], ["Te", 0.4942, 0.1648, 0.1291], ["Mo", 0.9957, 0.8323, 0.0647], ["Te", 0.6625, 0.4985, 0.0019], ["Te", 0.6627, 0.4998, 0.1289], ["Mo", 0.9963, 0.3328, 0.0659], ["Te", 0.6617, 0.9997, 0.003], ["Te", 0.6618, 0.9982, 0.1291], ["O", 0.2882, 0.7442, 0.4196], ["O", 0.8731, 0.4816, 0.6819], ["Hf", 0.5441, 0.8428, 0.7733], ["O", 0.3044, 0.8982, 0.5691], ["O", 0.2474, 0.5591, 0.8149], ["O", 0.7814, 0.2081, 0.472], ["B", 0.8907, 0.1187, 0.3382], ["O", 0.4945, 0.148, 0.5966], ["B", 0.4168, 0.1292, 0.8728], ["Hf", 0.5003, 0.4423, 0.6863], ["O", 0.1593, 0.3941, 0.8706], ["O", 0.5758, 0.3241, 0.6954], ["O", 0.404, 0.4921, 0.6361], ["B", 0.1412, 0.4217, 0.5431], ["O", 0.5694, 0.1103, 0.4452], ["O", 0.8502, 0.4483, 0.2618], ["O", 0.9892, 0.4139, 0.3383], ["Hf", 0.2528, 0.598, 0.3742], ["O", 0.7715, 0.6306, 0.5858], ["B", 0.517, 0.9365, 0.2501], ["B", 0.818, 0.0233, 0.5299], ["B", 0.698, 0.1929, 0.4357], ["O", 0.6498, 0.9516, 0.6444], ["O", 0.1628, 0.5549, 0.7175], ["O", 0.7307, 0.204, 0.2907], ["B", 0.7215, 0.09, 0.2846], ["O", 0.4169, 0.6252, 0.3833], ["B", 0.1488, 0.4813, 0.844], ["O", 0.0335, 0.3492, 0.566], ["Hf", 0.4218, 0.5397, 0.7854], ["O", 0.9071, 0.7379, 0.372], ["Hf", 0.1339, 0.6622, 0.4724], ["O", 0.5633, 0.5268, 0.4112], ["O", 0.6446, 0.0073, 0.2501], ["B", 0.2389, 0.8999, 0.8509], ["Hf", 0.8237, 0.7871, 0.5491], ["Hf", 0.9949, 0.2444, 0.6239], ["O", 0.2865, 0.8188, 0.8393], ["O", 0.8539, 0.7645, 0.7812], ["O", 0.7437, 0.4184, 0.5181], ["O", 0.3545, 0.4553, 0.721], ["O", 0.7943, 0.1217, 0.5494], ["O", 0.1981, 0.8457, 0.4943], ["Hf", 0.3784, 0.6694, 0.5633], ["O", 0.3848, 0.3812, 0.8185], ["O", 0.787, 0.0481, 0.3104], ["O", 0.2641, 0.0092, 0.6282], ["O", 0.7475, 0.758, 0.4007], ["B", 0.7128, 0.1479, 0.7734], ["O", 0.7232, 0.2938, 0.6075], ["O", 0.1351, 0.4833, 0.5009], ["O", 0.7108, 0.1484, 0.8221], ["O", 0.1211, 0.8664, 0.8401], ["O", 0.0415, 0.4895, 0.8495], ["B", 0.9099, 0.9376, 0.6379], ["O", 0.2674, 0.617, 0.6176], ["B", 0.9048, 0.5915, 0.6947], ["B", 0.3717, 0.1678, 0.5318], ["Hf", 0.4528, 0.9087, 0.4214], ["O", 0.4581, 0.6432, 0.4914], ["O", 0.8981, 0.0897, 0.3825], ["O", 0.7666, 0.916, 0.5532], ["B", 0.0371, 0.2273, 0.754], ["O", 0.1271, 0.0918, 0.4767], ["O", 0.4177, 0.2367, 0.8625], ["B", 0.6538, 0.0391, 0.8485], ["B", 0.2182, 0.1105, 0.3965], ["B", 0.0202, 0.7359, 0.3787], ["O", 0.1278, 0.2119, 0.775], ["O", 0.1397, 0.2243, 0.608], ["O", 0.4966, 0.7396, 0.6596], ["O", 0.967, 0.9256, 0.4166], ["O", 0.9902, 0.2256, 0.3171], ["B", 0.6347, 0.259, 0.8928], ["B", 0.3524, 0.2614, 0.8269], ["O", 0.3925, 0.8738, 0.7527], ["B", 0.5447, 0.8406, 0.6309], ["O", 0.5354, 0.7063, 0.8132], ["O", 0.2404, 0.6865, 0.3187], ["O", 0.0648, 0.708, 0.3396], ["O", 0.7262, 0.3616, 0.9017], ["O", 0.4947, 0.8506, 0.589], ["O", 0.1096, 0.5128, 0.4242], ["O", 0.575, 0.8597, 0.4271], ["O", 0.7371, 0.4619, 0.3422], ["B", 0.5594, 0.6608, 0.5198], ["O", 0.9523, 0.8169, 0.5047], ["O", 0.066, 0.7515, 0.4229], ["B", 0.3171, 0.9233, 0.7384], ["O", 0.6758, 0.5989, 0.6636], ["Hf", 0.0098, 0.1236, 0.4391], ["B", 0.1018, 0.424, 0.4568], ["O", 0.2663, 0.0612, 0.5452], ["B", 0.2779, 0.9882, 0.5827], ["O", 0.9349, 0.1334, 0.7337], ["B", 0.3878, 0.9406, 0.3157], ["O", 0.5351, 0.1477, 0.8879], ["O", 0.4397, 0.9715, 0.2716], ["B", 0.1581, 0.1182, 0.7791], ["O", 0.2457, 0.0278, 0.4089], ["O", 0.3217, 0.0093, 0.874], ["O", 0.5484, 0.9337, 0.834], ["O", 0.6815, 0.8408, 0.7346], ["Hf", 0.3128, 0.3363, 0.5966], ["Hf", 0.7218, 0.293, 0.6851], ["O", 0.2578, 0.888, 0.319], ["O", 0.5912, 0.4398, 0.6082], ["O", 0.2611, 0.4502, 0.5548], ["O", 0.7528, 0.2565, 0.7495], ["O", 0.075, 0.3082, 0.4476], ["O", 0.9277, 0.6979, 0.7093], ["B", 0.5113, 0.0879, 0.4936], ["O", 0.4061, 0.2863, 0.5485], ["O", 0.9146, 0.0537, 0.6371], ["B", 0.3053, 0.8634, 0.522], ["Hf", 0.0994, 0.9237, 0.4665], ["O", 0.8504, 0.8776, 0.68], ["O", 0.8839, 0.5478, 0.843], ["O", 0.5732, 0.114, 0.6721], ["O", 0.6767, 0.0356, 0.75], ["B", 0.8366, 0.5032, 0.4887], ["O", 0.8823, 0.0532, 0.4894], ["Hf", 0.0336, 0.8202, 0.7773], ["Hf", 0.7467, 0.7211, 0.726], ["O", 0.4616, 0.8245, 0.2261], ["O", 0.1777, 0.1836, 0.385], ["O", 0.0568, 0.3507, 0.7546], ["O", 0.4691, 0.1761, 0.5036], ["Hf", 0.8031, 0.347, 0.335], ["O", 0.6166, 0.1217, 0.529], ["O", 0.175, 0.4045, 0.3463], ["Hf", 0.6082, 0.3212, 0.5634], ["Hf", 0.235, 0.6905, 0.7698], ["B", 0.6841, 0.5634, 0.6175], ["Hf", 0.6364, 0.097, 0.6087], ["Hf", 0.561, 0.6863, 0.4291], ["B", 0.7374, 0.1564, 0.5147], ["O", 0.089, 0.9982, 0.7635], ["Hf", 0.4138, 0.1362, 0.6644], ["B", 0.0456, 0.3445, 0.3337], ["B", 0.8748, 0.8195, 0.3977], ["B", 0.189, 0.7615, 0.325], ["O", 0.0932, 0.3755, 0.6716], ["O", 0.9624, 0.5656, 0.4988], ["O", 0.739, 0.2499, 0.3943], ["B", 0.9923, 0.557, 0.8284], ["O", 0.268, 0.1538, 0.8036], ["O", 0.3656, 0.2704, 0.6554], ["O", 0.8106, 0.1841, 0.6557], ["Hf", 0.3345, 0.585, 0.6759], ["O", 0.5821, 0.5629, 0.7464], ["O", 0.458, 0.9581, 0.3548], ["O", 0.1909, 0.8274, 0.7414], ["O", 0.4221, 0.9551, 0.4926], ["O", 0.0545, 0.6408, 0.7921], ["O", 0.3907, 0.6757, 0.7444], ["B", 0.0975, 0.4238, 0.7153], ["O", 0.5399, 0.6547, 0.5666], ["O", 0.6696, 0.695, 0.4968], ["O", 0.2912, 0.7355, 0.5189], ["O", 0.9397, 0.8871, 0.6027], ["Hf", 0.7891, 0.0118, 0.6966], ["Hf", 0.728, 0.5658, 0.3936], ["O", 0.7129, 0.0437, 0.8903], ["O", 0.8007, 0.524, 0.445], ["O", 0.3549, 0.0401, 0.7248], ["H", 0.8228, 0.5093, 0.2609], ["H", 0.8168, 0.3951, 0.2343], ["H", 0.524, 0.8051, 0.2149], ["H", 0.202, 0.3434, 0.3534], ["H", 0.3777, 0.8611, 0.8454], ["H", 0.8355, 0.4825, 0.8662], ["H", 0.0824, 0.3416, 0.8875], ["H", 0.6683, 0.9627, 0.9053]]}, "structure_after_r2scan": {"lattice_angstrom": [[12.271, 0.0, 0.0], [-6.135, 10.627, 0.0], [0.0, 0.0, 28.279]], "sites_fractional": [["Mo", 0.1056, 0.608, 0.0684], ["Te", 0.7728, 0.2732, 0.0053], ["Te", 0.7723, 0.274, 0.1323], ["Mo", 0.2721, 0.9394, 0.0686], ["Te", 0.9385, 0.6065, 0.0043], ["Te", 0.9389, 0.6074, 0.1319], ["Mo", 0.1057, 0.1075, 0.0685], ["Te", 0.7727, 0.7737, 0.0041], ["Te", 0.7723, 0.7741, 0.1317], ["Mo", 0.2728, 0.4401, 0.0684], ["Te", 0.9403, 0.1081, 0.0044], ["Te", 0.939, 0.1062, 0.1323], ["Mo", 0.4365, 0.772, 0.0681], ["Te", 0.105, 0.4399, 0.0053], ["Te", 0.1063, 0.441, 0.1319], ["Mo", 0.4383, 0.2737, 0.0687], ["Te", 0.1059, 0.9404, 0.0049], ["Te", 0.1053, 0.9399, 0.1318], ["Mo", 0.6058, 0.6079, 0.068], ["Te", 0.2724, 0.2736, 0.0046], ["Te", 0.2721, 0.2737, 0.1322], ["Mo", 0.7742, 0.9409, 0.0678], ["Te", 0.4382, 0.6064, 0.0043], ["Te", 0.4391, 0.6072, 0.1317], ["Mo", 0.6052, 0.1082, 0.0687], ["Te", 0.2713, 0.7736, 0.0043], ["Te", 0.272, 0.7734, 0.1326], ["Mo", 0.7726, 0.4405, 0.0683], ["Te", 0.4379, 0.1069, 0.0053], ["Te", 0.4381, 0.1067, 0.1325], ["Mo", 0.9383, 0.7732, 0.0681], ["Te", 0.6053, 0.44, 0.0047], ["Te", 0.6059, 0.4413, 0.1317], ["Mo", 0.9387, 0.2727, 0.0689], ["Te", 0.6045, 0.94, 0.0056], ["Te", 0.6061, 0.9401, 0.1306], ["O", 0.2882, 0.7466, 0.4186], ["O", 0.8958, 0.5006, 0.6784], ["Hf", 0.5753, 0.8702, 0.7736], ["O", 0.3131, 0.908, 0.5687], ["O", 0.2734, 0.5852, 0.8147], ["O", 0.7824, 0.2039, 0.468], ["B", 0.8756, 0.1288, 0.3433], ["O", 0.5083, 0.1615, 0.5955], ["B", 0.4372, 0.1557, 0.8723], ["Hf", 0.5213, 0.4599, 0.6864], ["O", 0.1937, 0.4319, 0.8747], ["O", 0.5991, 0.3435, 0.694], ["O", 0.4245, 0.5098, 0.637], ["B", 0.1486, 0.4316, 0.5497], ["O", 0.5699, 0.1153, 0.4425], ["O", 0.859, 0.4359, 0.2578], ["O", 0.9891, 0.4333, 0.3438], ["Hf", 0.2493, 0.5955, 0.3743], ["O", 0.7802, 0.6377, 0.5817], ["B", 0.5101, 0.9146, 0.252], ["B", 0.8207, 0.0263, 0.5303], ["B", 0.699, 0.1929, 0.4321], ["O", 0.666, 0.9683, 0.6448], ["O", 0.1856, 0.5812, 0.7195], ["O", 0.7095, 0.1962, 0.2897], ["B", 0.703, 0.0823, 0.2892], ["O", 0.4125, 0.6221, 0.3828], ["B", 0.1775, 0.5115, 0.8459], ["O", 0.0453, 0.3578, 0.5749], ["Hf", 0.4478, 0.5658, 0.785], ["O", 0.9094, 0.742, 0.371], ["Hf", 0.1407, 0.6678, 0.4727], ["O", 0.5657, 0.5315, 0.4089], ["O", 0.6363, 0.9918, 0.2555], ["B", 0.2619, 0.9234, 0.8498], ["Hf", 0.8263, 0.7922, 0.545], ["Hf", 0.0238, 0.2568, 0.6333], ["O", 0.3099, 0.8409, 0.8398], ["O", 0.8764, 0.782, 0.7777], ["O", 0.7469, 0.4224, 0.5136], ["O", 0.3766, 0.4751, 0.7222], ["O", 0.793, 0.1232, 0.5467], ["O", 0.2001, 0.8514, 0.4946], ["Hf", 0.3918, 0.6875, 0.5642], ["O", 0.3995, 0.4045, 0.8179], ["O", 0.7645, 0.0484, 0.3217], ["O", 0.2849, 0.0197, 0.6313], ["O", 0.7479, 0.7632, 0.3975], ["B", 0.7491, 0.1766, 0.7722], ["O", 0.7365, 0.3081, 0.6043], ["O", 0.1357, 0.4887, 0.5074], ["O", 0.7411, 0.1813, 0.8203], ["O", 0.1437, 0.888, 0.8383], ["O", 0.0686, 0.5173, 0.85], ["B", 0.9226, 0.9498, 0.6316], ["O", 0.2856, 0.6401, 0.6188], ["B", 0.9315, 0.6112, 0.6917], ["B", 0.3795, 0.1778, 0.5324], ["Hf", 0.4517, 0.913, 0.4191], ["O", 0.4613, 0.6511, 0.4896], ["O", 0.9089, 0.1108, 0.3858], ["O", 0.7629, 0.9161, 0.552], ["B", 0.0582, 0.2492, 0.747], ["O", 0.1365, 0.093, 0.4754], ["O", 0.4341, 0.261, 0.8613], ["B", 0.6822, 0.0766, 0.8494], ["B", 0.219, 0.1153, 0.3946], ["B", 0.0199, 0.7354, 0.3775], ["O", 0.1206, 0.2171, 0.7782], ["O", 0.1626, 0.2354, 0.6118], ["O", 0.5166, 0.7528, 0.656], ["O", 0.9676, 0.9312, 0.4142], ["O", 0.9571, 0.2379, 0.3174], ["B", 0.6571, 0.2864, 0.8929], ["B", 0.3664, 0.2844, 0.8268], ["O", 0.4232, 0.9017, 0.7537], ["B", 0.5628, 0.8572, 0.6297], ["O", 0.5628, 0.7335, 0.8126], ["O", 0.2381, 0.683, 0.3182], ["O", 0.0594, 0.7008, 0.3386], ["O", 0.7509, 0.3886, 0.8997], ["O", 0.5127, 0.8715, 0.5882], ["O", 0.1205, 0.5132, 0.4289], ["O", 0.5724, 0.8623, 0.4237], ["O", 0.7344, 0.4601, 0.3396], ["B", 0.5634, 0.6682, 0.5172], ["O", 0.951, 0.8174, 0.4996], ["O", 0.0704, 0.755, 0.421], ["B", 0.3472, 0.9509, 0.7398], ["O", 0.6974, 0.6143, 0.6617], ["Hf", 0.0181, 0.1307, 0.4412], ["B", 0.1113, 0.4285, 0.4636], ["O", 0.277, 0.0747, 0.5496], ["B", 0.2915, 0.9996, 0.5848], ["O", 0.9868, 0.1745, 0.7106], ["B", 0.3798, 0.9318, 0.3135], ["O", 0.5544, 0.1768, 0.889], ["O", 0.4241, 0.9458, 0.2685], ["B", 0.1664, 0.1343, 0.7801], ["O", 0.2449, 0.0302, 0.405], ["O", 0.3447, 0.0343, 0.8715], ["O", 0.5852, 0.9652, 0.8338], ["O", 0.705, 0.8607, 0.7317], ["Hf", 0.3325, 0.3536, 0.5979], ["Hf", 0.744, 0.3117, 0.6817], ["O", 0.2504, 0.8822, 0.3187], ["O", 0.6022, 0.4515, 0.6076], ["O", 0.271, 0.4634, 0.5591], ["O", 0.784, 0.2799, 0.7455], ["O", 0.0885, 0.3132, 0.456], ["O", 0.9573, 0.7185, 0.7064], ["B", 0.5135, 0.0949, 0.4915], ["O", 0.4177, 0.2986, 0.5482], ["O", 0.922, 0.0626, 0.6281], ["B", 0.3104, 0.8721, 0.5216], ["Hf", 0.1014, 0.9238, 0.4633], ["O", 0.8725, 0.8965, 0.6761], ["O", 0.9017, 0.5608, 0.837], ["O", 0.5935, 0.1319, 0.6709], ["O", 0.724, 0.0634, 0.7512], ["B", 0.8398, 0.5077, 0.4843], ["O", 0.8925, 0.056, 0.4917], ["Hf", 0.0573, 0.8387, 0.7756], ["Hf", 0.7694, 0.7408, 0.723], ["O", 0.462, 0.7988, 0.2312], ["O", 0.1783, 0.1896, 0.3848], ["O", 0.0737, 0.3701, 0.7521], ["O", 0.4704, 0.182, 0.5017], ["Hf", 0.7998, 0.3461, 0.331], ["O", 0.62, 0.1308, 0.5261], ["O", 0.1609, 0.3987, 0.3466], ["Hf", 0.6178, 0.3326, 0.5616], ["Hf", 0.2637, 0.7174, 0.7706], ["B", 0.6981, 0.5747, 0.6156], ["Hf", 0.6517, 0.1114, 0.6064], ["Hf", 0.5622, 0.6898, 0.4268], ["B", 0.7381, 0.1574, 0.5113], ["O", 0.1065, 0.0162, 0.7623], ["Hf", 0.4348, 0.1544, 0.6648], ["B", 0.033, 0.354, 0.336], ["B", 0.8757, 0.824, 0.3958], ["B", 0.1836, 0.7554, 0.324], ["O", 0.1446, 0.4135, 0.6721], ["O", 0.9652, 0.5702, 0.495], ["O", 0.7409, 0.2486, 0.3906], ["B", 0.016, 0.5782, 0.8265], ["O", 0.2786, 0.1777, 0.8037], ["O", 0.3855, 0.288, 0.6564], ["O", 0.8272, 0.2007, 0.6529], ["Hf", 0.3521, 0.601, 0.6762], ["O", 0.6057, 0.5853, 0.7452], ["O", 0.4539, 0.9589, 0.3522], ["O", 0.2211, 0.8552, 0.742], ["O", 0.4243, 0.9612, 0.491], ["O", 0.0815, 0.6653, 0.7912], ["O", 0.4177, 0.7013, 0.7432], ["B", 0.1262, 0.4517, 0.7154], ["O", 0.5484, 0.6638, 0.5643], ["O", 0.6721, 0.7, 0.4932], ["O", 0.2977, 0.7443, 0.5191], ["O", 0.948, 0.8941, 0.5969], ["Hf", 0.8105, 0.0289, 0.6922], ["Hf", 0.7291, 0.5695, 0.3895], ["O", 0.7306, 0.0948, 0.8942], ["O", 0.8033, 0.5288, 0.4408], ["O", 0.3848, 0.0686, 0.7272], ["H", 0.8595, 0.5132, 0.2506], ["H", 0.8259, 0.3812, 0.2304], ["H", 0.5274, 0.7815, 0.2222], ["H", 0.181, 0.3326, 0.3542], ["H", 0.3995, 0.8811, 0.8481], ["H", 0.8534, 0.4982, 0.8613], ["H", 0.1191, 0.3805, 0.893], ["H", 0.6873, 0.0193, 0.9127]]}, "definitions": "The barrier for holes is the channel's valence edge less the insulator's, and that for electrons is the insulator's conduction edge less the channel's. By our own rule, the glass's valence edge passes over one filled level for every 20 anions, which in oxides usually puts it 0.2 to 0.7 eV under the highest, and with nitrogen can put it further. Its conduction edge passes over up to as many empty levels that are spread over fewer than ten atoms.", "run_times": ["r²SCAN and HSE06 on the channel in our DFT code, 2 runs (3 to 12 atoms): 17 to 235 s each on 16 vCPUs (AMD EPYC, Intel Xeon).", "melt, quench and vibrations of the glass with PET-MAD, 6 runs (116 atoms): 936 to 1,379 s each on 4 vCPUs (Intel Xeon).", "r²SCAN relaxation of the glass in our DFT code, 6 runs (116 atoms): 225 to 926 s each on 16 vCPUs (AMD EPYC).", "levels of the glass in our DFT code, once with HSE06 and twice with dielectric-dependent PBE0, 6 runs (116 atoms): 407 to 708 s each on 16 vCPUs (AMD EPYC, Intel Xeon).", "melt and quench of the film with PET-MAD, 16 runs (174 atoms): 967 to 1,529 s each on 4 vCPUs (Intel Xeon).", "relaxation of the sheet on the film with PET-MAD and D3, 16 runs (210 atoms): 500 to 803 s each on 4 vCPUs (AMD EPYC).", "r²SCAN+rVV10 relaxation of the stack in our DFT code, 16 runs (210 atoms): 131 to 244 s each on 16 vCPUs (AMD EPYC)."]}